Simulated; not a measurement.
{"formula": "Mn", "space_group": "R3c", "property": "relaxed structure and formation energy", "method": {"name": "r²SCAN", "program": "dft", "known_error": "On elements in our tests, it missed measured volumes by 1.5% on average. Its competing phases and elements may have used one too. Put on one zero, their energies agreed within 0.13 meV per atom in nine of ten, but about one magnetic run in fifty ended in another state."}, "notes": ["A learned potential took the relaxation's first steps, and DFT finished it. No distortion of lower symmetry was looked for, except any that an order of spins or orbitals brings, so the crystal may be unstable against one.", "The hull is built from a list of measured and predicted phases of these elements, in the same method. Most of those were relaxed by a learned potential and then loosely by DFT, which in a few left the potential's cell as it was.", "In our tests the cohesive energies of 22 transition metals missed by 0.4 eV per atom on average, and a compound carries its elements' errors in proportion.", "The states at the Fermi level are averaged over about 0.1 eV.", "A label such as Mn1 counts that element's sites, in the structure's order.", "A non-collinear magnetic order, of which none was calculated, may be lower.", "r²SCAN can give a metal moments that are too large, or that the real one lacks, and can choose the wrong order.", "r²SCAN's large moments on Mn made several metals' volumes over 5% too large in our tests."], "structure": {"cell": {"a": 6.769, "c": 8.648}, "sites": [["Mn", "6a", 0, 0, 0], ["Mn", "18b", 0.0324, 0.2527, 0.2542]], "relaxed_in": "r²SCAN", "before_relaxation": {"source": "a calculated one from the Open Quantum Materials Database", "space_group": "Pm-3n", "cell": {"a": 4.394}, "sites": [["Mn", "2a", 0, 0, 0], ["Mn", "6c", 0.25, 0, 0.5]]}}, "values": {"formation_energy_eV_per_atom": 0.064, "energy_above_hull_meV_per_atom": 64, "cohesive_energy_eV_per_atom": 3.16, "band_gap_eV": 0.0, "states_at_fermi_level_per_eV_per_atom": 0.55, "unenhanced_sommerfeld_coefficient_mJ_per_K2_per_mol_of_atoms": 1.3, "density_g_per_cm3": 6.38, "volume_Å3_per_atom": 14.3, "magnetic_order": "antiferromagnetic", "kind_of_order_is_decided_in_this_method": true, "net_moment_μB_per_formula_unit": 0.0, "dimensions_of_bonding": 3, "is_polar": true, "nearest_neighbours_Å": {"Mn–Mn": 2.44}, "neighbours": {"Mn1": "12 Mn at 2.62 to 2.87 Å [distorted icosahedron]", "Mn2": "12 Mn at 2.44 to 3.12 Å"}}, "measured": ["Measured on Mn (α, I-43m): Sommerfeld coefficient 13.8 mJ/(K²·mol of atoms).", "Measured on Mn (phase not stated): Sommerfeld coefficient 13.8 mJ/(K²·mol of atoms) (2 to 4 K).", "Measured on Mn (β, P4132): band gap 0 eV (metallic, no gap).", "Measured on Mn (phase not stated): band gap 0 eV (a metal, no gap).", "Measured on Mn (P4132): band gap 0 eV (a metal, no gap).", "Measured on Mn (I-43m): cohesive energy 280.7 kJ/mol (enthalpy of atomisation).", "Measured on Mn (cubic): cohesive energy 2.92 eV per atom.", "Measured on Mn (I-43m): cohesive energy 67.7 kcal/mol (298 K).", "Measured on Mn (α, I-43m): density 7.43 g/cm³ (298 K).", "Measured on Mn (α, A12, I-43m): density 7.43 g/cm³ (293 K).", "Measured on Mn (phase not stated): density 7.4 g/cm³ (293 K, one allotrope, not named).", "Measured on Mn (β, P4332): formation enthalpy 2 kJ/mol (298 K).", "Measured on Mn (β, P4332): formation enthalpy 2 kJ/mol, or 0.021 eV/atom (298 K).", "Measured on Mn (I-43m): volume 12.20 Å³/atom (diffraction).", "Measured on Mn (I-43m): volume 12.21 Å³/atom (298 K, diffraction)."], "notes_on_the_results": {"notes": ["The crystal's relaxation began in space group Pm-3n with 8 atoms in the primitive cell, and didn't keep that symmetry.", "The formation energy is relative to antiferromagnetic δ-Mn (lower in r²SCAN than its usual form).", "Another structure of this formula, in space group Im-3m, lies 64 meV per atom below the crystal. That structure has a formation energy of 0.000 eV per atom and 15.0 Å³ per atom, and is listed with 1 atom in its primitive cell. On its own mesh of k-points, that structure's gap is zero in r²SCAN."]}, "run_times": {"relaxation_and_ground_state": ["The learned potential PET-OMat, first guess at the structure, which DFT may not use (8 atoms): 8 s on 4 vCPUs (AMD EPYC).", "r²SCAN single point, 22 runs (8 atoms): from 6 s (500 k-points, light settings) to 37 s (500 k-points, spin-polarised, light settings) on 4 vCPUs (AMD EPYC), summing to 4.9 min.", "r²SCAN single point, 6 runs (spin-polarised): from 8 s (16 atoms, 5×5×5 k-mesh, light settings) to 38 s (16 atoms, 384 k-points) on 16 vCPUs (AMD EPYC), summing to 2.3 min.", "r²SCAN relaxation (8 atoms, 500 k-points, spin-polarised, 6 steps): 15 s on 4 vCPUs (AMD EPYC).", "r²SCAN relaxation, 9 runs (spin-polarised): from 7 s (8 atoms, 500 k-points, 7 steps) to 2.0 min (16 atoms, 216 k-points, 15 steps) on 16 vCPUs (AMD EPYC), summing to 5.2 min.", "r²SCAN single point with band energies (8 atoms, 864 k-points, bands at 346 k-points, spin-polarised): 39 s on 16 vCPUs (AMD EPYC).", "Together these used 2.5 vCPU-hours."]}}